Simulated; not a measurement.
{"formula": "BaMg4Sn2", "space_group": "P4_2/mnm", "property": "surface energy and work function", "of": {"face": "(1 1 0)", "terminations": ["half a plane of Mg, with Mg2Sn at 1.12 Å beneath it as cut", "half a plane of Mg, with Ba2Sn2 at 1.64 Å beneath it as cut"]}, "method": {"name": "r²SCAN on a slab", "program": "dft", "known_error": "In our r²SCAN tests, work functions were 0.2 eV too low on average and up to 0.7 (37 faces of 16 crystals), and five elements' mean surface energies within 21% of measurement; compounds' are untested."}, "notes": ["The surface stress is rough: in our test on one face of a metal, it went from 0.8 to 1.9 N/m with the mesh and the thickness.", "The cut leaves half of one plane on each side, and a face that ends in a whole plane can have very different values.", "The cut breaks 15.0 Ba–Mg (3.97 to 4.03 Å), 10.0 Mg–Mg (3.28 to 3.29 Å), 8.3 Mg–Sn (2.99 Å) and 5.0 Ba–Sn (3.64 Å) bonds per nm², for the two new faces together.", "The slab's two sides differ, so its energy and stress are their means, and any pair of numbers is in the order of the terminations.", "The slab is bare and stoichiometric. A learned potential (PET-OMat) chose its cut and starting positions, from which r²SCAN relaxed it, with its middle held. A reconstruction may have been missed, and no other thickness was tried.", "The values leave out spin–orbit coupling."], "values": {"mean_surface_energy_J_per_m2": 0.7, "work_function_eV": [3.64, 3.14], "mean_tensile_surface_stress_averaged_over_directions_N_per_m": 0.3, "outer_atoms_move_out_from_slab_middle_A": [{"Mg": -0.27}, {"Mg": -0.33}]}, "structure": {"cell": {"a": 9.095, "c": 4.668}, "sites": [["Ba", "2a", 0, 0, 0], ["Mg", "8i", 0.158, 0.5866, 0], ["Sn", "4f", 0.2832, 0.2832, 0]], "relaxed_in": "r²SCAN", "starting_structure": "a calculated one from the Alexandria database", "slab": {"atoms": 56, "thickness_A": 12.9, "surface_cell": {"a": 9.34, "b": 12.86, "gamma": 90.0}}}, "ground_state": {"method": "r²SCAN", "program": "dft", "energy_above_hull_meV_per_atom": 19, "magnetic_order": "none"}, "notes_on_the_results": {"notes": ["Another cut of this face gives 0.67 J/m², as the mean of its two sides."]}, "run_times": {"this_property": ["The learned potential PET-OMat, first guess at the structure, which DFT may not use (14 atoms): 11 s on 4 vCPUs (AMD EPYC).", "The learned potential PET-OMat, screening and relaxations of candidate slabs, 5 runs: from 58 s (at most 112 atoms, 1 face) to 3.9 min (at most 112 atoms, 11 faces) on 16 vCPUs, summing to 9.8 min.", "r²SCAN relaxation in a fixed cell, 5 runs (cell with vacuum): from 87 s (28 atoms, 32 k-points, 6 steps) to 3.8 min (56 atoms, 12 k-points, 7 steps) on 16 vCPUs (Intel Xeon), summing to 12 min.", "r²SCAN single point, 10 runs: from 14 s (14 atoms, 576 k-points) to 2.4 min (56 atoms, 30 k-points, cell with vacuum) on 16 vCPUs, summing to 10 min.", "Together these used 8.5 vCPU-hours.", "These runs were for 5 cuts of its faces together."]}}